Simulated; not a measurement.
{"formula": "NiAl", "space_group": "Pm-3m", "property": "dilute substitutional solute", "of": {"solute": "Cu"}, "method": {"name": "r²SCAN supercell, relaxed in a fixed cell and corrected for its strain", "program": "dft", "known_error": "In pure non-magnetic metals, plain r²SCAN missed 22 measured heats of solution by 0.13 eV on average and up to 0.5, 32 changes of volume by 0.6 Å³ and up to 3.8, with transition metals' the worst, and 18 bindings with a vacancy by 0.07 eV and up to 0.2, and all three heats at saturation were 0.3 to 0.7 eV too high; no compound was checked."}, "notes": ["One atom of Cu took the place of one of Ni or Al in a supercell of 64 atoms that repeats every 9.9 Å, and the atoms were relaxed in the fixed cell. Each of two unlike sites was calculated.", "No site between the atoms was calculated. Each relaxation kept its starting symmetry, so a lower form with less would have been missed. Zero-point motion and the entropy of vibrations are left out."], "caution": "The crystal's structure or ground state is in some doubt; see the notes after the results.", "values": {"replaces": "Ni", "heat_of_solution_from_its_element_eV": -0.07, "chemical_potential_of_the_replaced_atom_for_that_heat_from_its_element_eV": -0.83, "heat_of_solution_at_saturation_eV": 0.03, "change_of_volume_Å3_per_solute_atom": 2.0, "strongest_binding_with_a_neighbouring_vacancy_that_is_not_rare_at_that_chemical_potential_eV": -0.07, "that_vacancy_is_of": "Ni"}, "structure": {"cell": {"a": 2.863}, "sites": [["Ni", "1a", 0, 0, 0], ["Al", "1b", 0.5, 0.5, 0.5]], "relaxed_in": "r²SCAN", "starting_structure": "a measured one from the Crystallography Open Database"}, "ground_state": {"method": "r²SCAN", "program": "dft", "energy_above_hull_meV_per_atom": 0, "magnetic_order": "none"}, "notes_on_the_results": {"notes": ["Its heat of solution on Ni is −0.07 eV, counted from fcc Cu (space group Fm-3m), so dissolving it gives off heat. That is for the growth of the host that favours the solute most, with a chemical potential, counted from the element at 0 K, of −0.83 eV for Ni, in equilibrium with solid Ni₃Al₄ from the Materials Project. It would be 0.08 eV on Al, in the growth that favours each. So those differences aren't site preferences. In a growth in which the host is poorest in Ni, the Cu prefers the site of Ni to that of Al by 0.77 eV. In a growth in which the host is poorest in Al, the Cu prefers the site of Al to that of Ni by 0.48 eV. At saturation the heat on Ni is 0.03 eV, with chemical potentials, counted from the elements at 0 K, of −0.10 eV for Cu and −0.83 eV for Ni, in equilibrium with solid Ni₃Al₄ from the Materials Project and solid Cu₉Al₄ from the Materials Project. The higher that is, the less dissolves.", "Relaxing moves the nearest atoms: 8 Al by 0.03 Å outwards on average; 6 Ni by under 0.01 Å on average. By the cell's stress and the host's bulk modulus, each atom of Cu would swell the crystal by 2.0 Å³, or 17% of a mean atom's volume. The Cu has next to no moment.", "Its binding energy with a vacancy of Ni at 2.86 Å is −0.07 eV, so they repel. There the Cu, which is on Ni, moves 0.03 Å away from the empty site. With other neighbours it is 0.18 eV for Al at 2.48 Å. Each is counted from the solute and the vacancy in cells of their own, with every cell corrected for its strain. A lone vacancy takes 0.20 eV on Ni and 2.23 eV on Al, in the growth for which the heat of solution is given. A kind that takes over 0.3 eV more than the cheapest is rare, and its binding doesn't count.", "The remaining notes are on the crystal's structure and ground state.", "Learned potentials relaxed some other structures of this formula and put them higher, and DFT didn't calculate them, so one may still be lower."]}, "run_times": {"this_property": ["Choice of a supercell: 3 s on 16 vCPUs (Intel Xeon).", "r²SCAN single point, 3 runs (2 atoms, 6,912 k-points): 9 to 10 s each on 4 vCPUs (Intel Xeon), summing to 28 s.", "r²SCAN single point, 14 runs: from 20 s (64 atoms, 3×3×3 k-mesh, spin-polarised) to 1.8 min (63 atoms, 6×6×6 k-mesh) on 16 vCPUs, summing to 11 min.", "r²SCAN relaxation in a fixed cell, 12 runs (3×3×3 k-mesh): from 13 s (64 atoms, 3 steps) to 66 s (63 atoms, 4 steps) on 16 vCPUs, summing to 5.7 min.", "Together these used 4.6 vCPU-hours.", "Its runs, timed or not, include those on the perfect crystal, but not any shared ones behind its elements' energies and its competing phases."]}}